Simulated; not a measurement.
{"material": "Im-3m V(100) on Im-3m Cr(100)", "family": "joints between two conductors", "design": {"substrate": "Cr", "film": "V", "fit": 1}, "method": "One abrupt interface between two stoichiometric slabs in vacuum, at 0 K, with the film strained to the substrate. Indices are on the axes of each space group's standard setting. Each crystal was relaxed beforehand in r²SCAN+rVV10 in VASP. The learned potential PET-MAD ranked its faces and endings, and with D3 chose the arrangement, and but for magnetic metals and some other magnets set the film's thinning and inner displacements and each slab's far face, which DFT holds as they are. r²SCAN+rVV10 in our DFT code (PAW, 480 eV, dipole correction) relaxed up to 6 Å on each side of the interface, and the same atoms of each slab alone, for up to three pairs of endings. The values are those of the pair with the highest work of separation less the cost of its two cuts, which is the potential's less what the bare slabs gain in DFT.", "check_against_measurements": {"summary": "The works were compared with published values for 30 pairs. The 6 pairs of solid elements, whose values rest on estimated surface energies, were 0.27 J/m² off (root mean square), but the 24 of a metal on a carbide, nitride or boride, mostly measured as liquid drops and then raised by 28% (the median by which the solid metals' calculated surface energies exceed their liquids' measured surface tensions), were 1.3 J/m² too high on average, and their differences hardly beat predicting none (1.15 against 1.26 J/m²). The work functions of 41 faces, nearly all of elements, were 0.31 eV off, and 0.11 eV too low on average. Works between other compounds, and the distance, are unchecked. About a fifth of the library was added after this comparison: most of its magnets, ordered alloys and semimetals, every crystal of over 24 atoms, and those with Pr, Nd or a noble gas.", "properties": {"work of separation": {"bar": "missed, with an error in a change of 1.18 J/m², against a bar of 0.45 and 1.44 for predicting no change", "least_change_taken_as_resolved": "1.45 J/m²"}, "contact potential": {"bar": "missed, with an error in a change of 0.41 eV, against a bar of 0.30 and 0.82 for predicting no change", "least_change_taken_as_resolved": "0.45 eV"}}}, "warnings": ["r²SCAN makes chromium's moments several times too large, and its real order is a spin-density wave, so these values needn't be real chromium's.", "V is taken to have no magnetic order, and so has no spin here, whether or not r²SCAN would give it a moment.", "Chromium's calculated lattice constant is 2.3% over the measured one, so the strains aren't real chromium's.", "Nothing tests how far the two crystals would react in time, or whether this interface could be grown. Other faces, endings or oxygen contents can give very different values."], "caution": "Some of these results are doubtful; see the notes after them.", "substrate": {"formula": "Cr", "space_group": "Im-3m", "lattice_lengths_A": [2.951, 2.951, 2.951], "face": "(100)", "cells_in_the_ending": 1, "outer_planes_before_relaxing": "Cr, Cr at 1.5 Å, Cr at 3.0 Å", "space_group_note": "The group is that without the spins. The cell was relaxed in a magnetic order of lower symmetry.", "bare_work_function_eV": 3.83}, "film": {"formula": "V", "space_group": "Im-3m", "lattice_lengths_A": [2.979, 2.979, 2.979], "face": "(100)", "cells_in_the_ending": 1, "outer_planes_before_relaxing": "V, V at 1.5 Å, V at 3.0 Å", "note": "The lattice lengths are the unstrained crystal's, and the bare levels the strained film's.", "bare_work_function_eV": 3.93}, "fit": "1 cell of V(100) on 1 of Cr(100), with [010] along [010], in 8.7 Å² and 16 atoms; the film is strained by −0.9% and −0.9% in the plane and +1.1% along its normal", "values": {"work_of_separation_J_per_m2": 5.54, "shortest_distance_across_A": 2.56, "contact_potential_eV": 0.1}, "standard_errors": {}, "definitions": {"work_of_separation_J_per_m2": "The energy to part the interface into two relaxed slabs, with the film still strained.", "shortest_distance_across_A": "The shortest distance between an atom of the substrate and one of the film.", "contact_potential_eV": "The film's work function less the substrate's, on the bare faces that join."}, "search": ["the learned potential PET-MAD, with D3's dispersion, relaxed 32 placings, and has a work of separation of 6.51 J/m² for this one", "Cr ends, before relaxing and in one cell of its face, in Cr, Cr at 1.5 Å, Cr at 3.0 Å", "the potential has no spin, and was given V in place of Cr", "in the search, magnetic Cr kept its bulk's structure throughout"], "other_endings": [], "bonding": "shortest distance across 2.56 Å (V–Cr, the film's atom first); contacts within 1.17 times their covalent radii and 0.7 Å of both atoms' shortest: V–Cr 68.9 per nm² at 2.56–3.00 Å", "magnetism": ["bulk Cr is antiferromagnetic, with 2.7 µB on Cr, which came lowest from 3 collinear starts in VASP's r²SCAN before it was relaxed, by 293 meV for each magnetic atom; longer and non-collinear orders weren't tried, and the real crystal's may differ", "in our DFT code's spheres, which differ from VASP's, its magnetic atoms nearest the interface have 2.0 µB on Cr, against 3.3 µB on Cr at the bare face; inside the slab they have 2.5 µB on Cr", "Cr's cells are counted as magnetic ones, and its slab's moments needn't cancel", "with spins started as in the bulk, the joined cell has −2.7 µB, and its parts 0.0"], "moments_of_the_structures_atoms_bohr_magnetons": [-3.27, 2.65, -2.47, 2.51, -2.46, 2.46, -2.36, 2.03, -0.97, 0.32, 0.38, -0.04, -0.08, 0.06, -0.13, -0.87], "structure": {"cell_A": [[2.951, 0.0, 0.0], [0.0, 2.951, 0.0], [0.0, 0.0, 35.84]], "symbols": "Cr Cr Cr Cr Cr Cr Cr Cr V V V V V V V V", "substrate_atoms": 8, "positions_from_the_learned_potential_A": [[1.48, 1.48, 6.83], [0.0, 0.0, 8.31], [1.48, 1.48, 9.78], [0.0, 0.0, 11.26], [1.48, 1.48, 12.73], [0.0, 0.0, 14.21], [1.48, 1.48, 15.68], [0.0, 0.0, 17.16], [0.02, 0.04, 29.01], [1.5, 1.51, 27.65], [0.03, 0.04, 26.14], [1.5, 1.52, 24.6], [0.02, 0.03, 23.13], [1.49, 1.5, 21.64], [0.01, 0.02, 20.14], [1.48, 1.48, 18.65]], "relaxed_positions_A": [[1.48, 1.48, 6.83], [0.0, 0.0, 8.31], [1.48, 1.48, 9.78], [0.0, 0.0, 11.26], [1.48, 1.48, 12.74], [0.0, 0.0, 14.21], [1.48, 1.48, 15.69], [0.0, 0.01, 17.14], [0.02, 0.03, 29.02], [1.5, 1.51, 27.66], [0.02, 0.03, 26.16], [1.5, 1.51, 24.62], [0.02, 0.03, 23.14], [1.49, 1.5, 21.64], [0.01, 0.02, 20.14], [1.48, 1.49, 18.63]], "largest_force_eV_per_A": 0.051}, "notes_on_the_results": {"warnings": ["The joined cell's moment differs from its parts' by more than an interface usually changes it, so the work includes a change of magnetic state."]}, "run_times": ["structure search with the learned potential PET-MAD and D3 (16 atoms): 72 s on 16 vCPUs (AMD EPYC).", "r²SCAN+rVV10 relaxation of a slab in our DFT code, 3 runs (8 to 16 atoms): 13 to 60 s each on 16 vCPUs (AMD EPYC).", "r²SCAN+rVV10 single point of a slab in our DFT code, 3 runs (8 to 16 atoms): 7 to 124 s each on 16 vCPUs (AMD EPYC, Intel Xeon)."]}